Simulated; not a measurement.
{"series": "H beside W on the Ga site of amorphous InGaZnO₄ in a stack of amorphous SiO₂ on amorphous InGaZnO₄, by its depth at interface 1, amorphous InGaZnO₄ under amorphous SiO₂", "what_changes": "its depth, and with it the local bonds and strain, which differ from site to site", "about": "These values are gathered from the members' own records, and the series may have further members that aren't given here. A pair of members is compared in the methods that have both. The methods disagree on it if two put it in opposite orders, each by more than any stated margin, and it's otherwise too close to tell if one is within that margin. Signs are counted likewise. A percentage is null where the mean size is within the margin. Agreement between methods doesn't show that they're right.", "quantities": [{"quantity": "the binding energy against the free atoms or radicals, in eV, with the Fermi level at mid-gap in amorphous InGaZnO₄", "methods_and_checks": ["Plane-wave PAW DFT, with waves that fade out about a cutoff of 510 eV and end at 561, the one k-point (¼, ¼, ¼) and 0.01 eV of Gaussian smearing. The meta-GGA r²SCAN and the screened hybrid HSE06 each relaxed all the atoms, at a fixed lattice. The learned potential PET-MAD proposed the forms. Each defect is in its lowest held charge, and a group such as OH is whole unless a note says otherwise. A layer's band edges are calculated apart, in the same functional on a k-mesh, and lined up by the potential at its inner atoms. They are the bulk material's, and lack a thin layer's confinement, though a monolayer's are those of the lone sheet. A crystal's have r²SCAN's shift from spin–orbit coupling, which nothing else has, and a glass's lie in the tails of its bands. Against 10 measured activation energies of H₂'s reaction with dangling bonds and of the H's loss, with zero-point terms, HSE06 was 0.35 eV off on average (16% of their size). That missed our marks, but beat predicting no change between like cases. The others' mean misses were: HISS 0.36 eV (17%), r²SCAN 0.39 eV (18%). At the Si and Ge of a channel, its barriers counted from H₂ in the gas were on average 0.33 eV too low (21%), and its energies to free an H atom 0.48 eV too high (18%). Some of the measured barriers count from H₂ dissolved in the oxide, which could move that first error by 0.1 eV (6%) either way. Those are all in Si, SiGe, SiC or SiO₂, and no other material's, passivant's or step's energy was checked. r²SCAN's anharmonic X–H stretches were on average 2.6% from 12 measured ones, some of them on free surfaces. That failed our check, as it did no better between like cases than predicting no change. Against 10 measured levels of dangling bonds at Si and SiC under SiO₂, HSE06 was 0.58 eV off on average (28% of the gap). That failed our check, as it did no better between like cases than predicting no change. On Si its +1/0 levels were on average 0.31 eV too low (28%), and its 0/−1 levels 0.13 eV too high (12%). On SiC those of a C adatom over a second-layer C, which may not be the measured centre, were 2.01 eV too high (62%). Against 46 measured levels of main-group defects in bulk crystals, placed in the middle of such stacks' channels, HSE06 gave a value for 43, and was 0.13 eV off on average (7% of the gap). That missed our marks, but beat predicting no change between like cases. Against 24 measured levels of transition metals placed likewise, HSE06 was 0.18 eV off on average (13% of the gap). That passed our check. Against 9 measured levels in insulators, which are less surely assigned, HSE06 gave a value for 7, and was 0.54 eV off on average (8% of the insulator's calculated gap), mostly too low. That missed our marks, but beat predicting no change between like cases. Against 36 measured valence offsets at insulators, HSE06 was 0.73 eV off on average (36% of their size), mostly too low. That missed our marks, but beat predicting no change between like cases. HSE06's isotropic hyperfine couplings were a median of 22% from 9 measured ones. That missed our marks, but beat predicting no change between like cases. For amorphous SiO₂ on amorphous InGaZnO₄, the HSE06 barrier for holes from amorphous InGaZnO₄ into amorphous SiO₂, as a mean over its interfaces, is 0.81 eV (51%) under one laboratory's measurement."], "members": [{"member": "at a depth of 0.3 Å (Ga1, which was bonded to five O)", "note": "At mid-gap HSE06 has the charge +3 when bare, and +4 with the passivant. In HSE06's charge +4, +3, +2 and +1 the passivant isn't bonded to W246, as it is in the rest. A level between the two sorts moves the passivant, which may have a barrier. Bare: In charge +1 the atoms ended in different forms in HSE06 and r²SCAN, so part of their difference is one of structure. With the passivant: In HSE06 these atoms have left their sites in the clean stack, by up to 1.6 Å: in charge +4, In22; in charge +1 and 0, O67. The energies and levels of such a charge include that rearrangement. With the passivant: In HSE06's charge +4 the stack has rebonded well beyond the defect, and an atom over 5 Å away has moved by over 1 Å. Its energy and levels include that rearrangement."}, {"member": "at a depth of 2.6 Å (Ga14, which was bonded to four O)", "note": "At mid-gap HSE06 has the charge +3 when bare, and +4 with the passivant. In HSE06's charge +4 the passivant isn't bonded to W246, as it is in the rest. A level between the two sorts moves the passivant, which may have a barrier. Bare: In charge +2 the atoms ended in different forms in HSE06 and r²SCAN, so part of their difference is one of structure. Bare: In HSE06's charge +3 and +2 the stack has rebonded well beyond the defect, and an atom over 5 Å away has moved by over 1 Å. Its energy and levels include that rearrangement. With the passivant: In HSE06 these atoms have left their sites in the clean stack, by up to 1.6 Å: in charge +4, O224. The energies and levels of such a charge include that rearrangement. With the passivant: In HSE06's charge +4 and +2 the stack has rebonded well beyond the defect, and an atom over 5 Å away has moved by over 1 Å. Its energy and levels include that rearrangement. With the passivant: In HSE06 the far atoms' potential fits the model of charge +4 poorly, so its correction is less sure.", "HSE06": 3.2, "HISS": 3.39, "r²SCAN": 2.9}, {"member": "at a depth of 6.1 Å (Ga7, which was bonded to five O)", "note": "At mid-gap HSE06 has the charge +3 when bare, and +4 with the passivant. In HSE06's charge +4 and +3 the passivant isn't bonded to W246, as it is in the rest. A level between the two sorts moves the passivant, which may have a barrier. Bare: In HSE06's charge +3 and +2 the stack has rebonded well beyond the defect, and an atom over 5 Å away has moved by over 1 Å. Its energy and levels include that rearrangement. With the passivant: In HSE06 these atoms have left their sites in the clean stack, by up to 1.5 Å: in charge +4 and +3, Zn60. The energies and levels of such a charge include that rearrangement. With the passivant: In HSE06's charge +4, +3, +2 and +1 the stack has rebonded well beyond the defect, and an atom over 5 Å away has moved by over 1 Å. Its energy and levels include that rearrangement. With the passivant: In HSE06 the far atoms' potential fits the model of charge +4 poorly, so its correction is less sure.", "HSE06": 3.38, "HISS": 3.43, "r²SCAN": 3.09}]}, {"quantity": "the energy that passivation takes up, in eV, with atoms exchanged with their elements and the Fermi level at mid-gap in amorphous InGaZnO₄", "methods_and_checks": ["Plane-wave PAW DFT, with waves that fade out about a cutoff of 510 eV and end at 561, the one k-point (¼, ¼, ¼) and 0.01 eV of Gaussian smearing. The meta-GGA r²SCAN and the screened hybrid HSE06 each relaxed all the atoms, at a fixed lattice. The learned potential PET-MAD proposed the forms. Each defect is in its lowest held charge, and a group such as OH is whole unless a note says otherwise. A layer's band edges are calculated apart, in the same functional on a k-mesh, and lined up by the potential at its inner atoms. They are the bulk material's, and lack a thin layer's confinement, though a monolayer's are those of the lone sheet. A crystal's have r²SCAN's shift from spin–orbit coupling, which nothing else has, and a glass's lie in the tails of its bands. Against 10 measured activation energies of H₂'s reaction with dangling bonds and of the H's loss, with zero-point terms, HSE06 was 0.35 eV off on average (16% of their size). That missed our marks, but beat predicting no change between like cases. The others' mean misses were: HISS 0.36 eV (17%), r²SCAN 0.39 eV (18%). At the Si and Ge of a channel, its barriers counted from H₂ in the gas were on average 0.33 eV too low (21%), and its energies to free an H atom 0.48 eV too high (18%). Some of the measured barriers count from H₂ dissolved in the oxide, which could move that first error by 0.1 eV (6%) either way. Those are all in Si, SiGe, SiC or SiO₂, and no other material's, passivant's or step's energy was checked. r²SCAN's anharmonic X–H stretches were on average 2.6% from 12 measured ones, some of them on free surfaces. That failed our check, as it did no better between like cases than predicting no change. Against 10 measured levels of dangling bonds at Si and SiC under SiO₂, HSE06 was 0.58 eV off on average (28% of the gap). That failed our check, as it did no better between like cases than predicting no change. On Si its +1/0 levels were on average 0.31 eV too low (28%), and its 0/−1 levels 0.13 eV too high (12%). On SiC those of a C adatom over a second-layer C, which may not be the measured centre, were 2.01 eV too high (62%). Against 46 measured levels of main-group defects in bulk crystals, placed in the middle of such stacks' channels, HSE06 gave a value for 43, and was 0.13 eV off on average (7% of the gap). That missed our marks, but beat predicting no change between like cases. Against 24 measured levels of transition metals placed likewise, HSE06 was 0.18 eV off on average (13% of the gap). That passed our check. Against 9 measured levels in insulators, which are less surely assigned, HSE06 gave a value for 7, and was 0.54 eV off on average (8% of the insulator's calculated gap), mostly too low. That missed our marks, but beat predicting no change between like cases. Against 36 measured valence offsets at insulators, HSE06 was 0.73 eV off on average (36% of their size), mostly too low. That missed our marks, but beat predicting no change between like cases. HSE06's isotropic hyperfine couplings were a median of 22% from 9 measured ones. That missed our marks, but beat predicting no change between like cases. For amorphous SiO₂ on amorphous InGaZnO₄, the HSE06 barrier for holes from amorphous InGaZnO₄ into amorphous SiO₂, as a mean over its interfaces, is 0.81 eV (51%) under one laboratory's measurement."], "members": [{"member": "at a depth of 0.3 Å (Ga1, which was bonded to five O)", "note": "At mid-gap HSE06 has the charge +3 when bare, and +4 with the passivant. In HSE06's charge +4, +3, +2 and +1 the passivant isn't bonded to W246, as it is in the rest. A level between the two sorts moves the passivant, which may have a barrier. Bare: In charge +1 the atoms ended in different forms in HSE06 and r²SCAN, so part of their difference is one of structure. With the passivant: In HSE06 these atoms have left their sites in the clean stack, by up to 1.6 Å: in charge +4, In22; in charge +1 and 0, O67. The energies and levels of such a charge include that rearrangement. With the passivant: In HSE06's charge +4 the stack has rebonded well beyond the defect, and an atom over 5 Å away has moved by over 1 Å. Its energy and levels include that rearrangement."}, {"member": "at a depth of 2.6 Å (Ga14, which was bonded to four O)", "note": "At mid-gap HSE06 has the charge +3 when bare, and +4 with the passivant. In HSE06's charge +4 the passivant isn't bonded to W246, as it is in the rest. A level between the two sorts moves the passivant, which may have a barrier. Bare: In charge +2 the atoms ended in different forms in HSE06 and r²SCAN, so part of their difference is one of structure. Bare: In HSE06's charge +3 and +2 the stack has rebonded well beyond the defect, and an atom over 5 Å away has moved by over 1 Å. Its energy and levels include that rearrangement. With the passivant: In HSE06 these atoms have left their sites in the clean stack, by up to 1.6 Å: in charge +4, O224. The energies and levels of such a charge include that rearrangement. With the passivant: In HSE06's charge +4 and +2 the stack has rebonded well beyond the defect, and an atom over 5 Å away has moved by over 1 Å. Its energy and levels include that rearrangement. With the passivant: In HSE06 the far atoms' potential fits the model of charge +4 poorly, so its correction is less sure.", "HSE06": -0.94, "HISS": -1.12, "r²SCAN": -0.56}, {"member": "at a depth of 6.1 Å (Ga7, which was bonded to five O)", "note": "At mid-gap HSE06 has the charge +3 when bare, and +4 with the passivant. In HSE06's charge +4 and +3 the passivant isn't bonded to W246, as it is in the rest. A level between the two sorts moves the passivant, which may have a barrier. Bare: In HSE06's charge +3 and +2 the stack has rebonded well beyond the defect, and an atom over 5 Å away has moved by over 1 Å. Its energy and levels include that rearrangement. With the passivant: In HSE06 these atoms have left their sites in the clean stack, by up to 1.5 Å: in charge +4 and +3, Zn60. The energies and levels of such a charge include that rearrangement. With the passivant: In HSE06's charge +4, +3, +2 and +1 the stack has rebonded well beyond the defect, and an atom over 5 Å away has moved by over 1 Å. Its energy and levels include that rearrangement. With the passivant: In HSE06 the far atoms' potential fits the model of charge +4 poorly, so its correction is less sure.", "HSE06": -1.11, "HISS": -1.17, "r²SCAN": -0.76}]}, {"quantity": "the level +4/+3 with the passivant, in eV over the valence edge of amorphous InGaZnO₄", "methods_and_checks": ["Plane-wave PAW DFT, with waves that fade out about a cutoff of 510 eV and end at 561, the one k-point (¼, ¼, ¼) and 0.01 eV of Gaussian smearing. The meta-GGA r²SCAN and the screened hybrid HSE06 each relaxed all the atoms, at a fixed lattice. The learned potential PET-MAD proposed the forms. Each defect is in its lowest held charge, and a group such as OH is whole unless a note says otherwise. A layer's band edges are calculated apart, in the same functional on a k-mesh, and lined up by the potential at its inner atoms. They are the bulk material's, and lack a thin layer's confinement, though a monolayer's are those of the lone sheet. A crystal's have r²SCAN's shift from spin–orbit coupling, which nothing else has, and a glass's lie in the tails of its bands. Against 10 measured activation energies of H₂'s reaction with dangling bonds and of the H's loss, with zero-point terms, HSE06 was 0.35 eV off on average (16% of their size). That missed our marks, but beat predicting no change between like cases. The others' mean misses were: HISS 0.36 eV (17%), r²SCAN 0.39 eV (18%). At the Si and Ge of a channel, its barriers counted from H₂ in the gas were on average 0.33 eV too low (21%), and its energies to free an H atom 0.48 eV too high (18%). Some of the measured barriers count from H₂ dissolved in the oxide, which could move that first error by 0.1 eV (6%) either way. Those are all in Si, SiGe, SiC or SiO₂, and no other material's, passivant's or step's energy was checked. r²SCAN's anharmonic X–H stretches were on average 2.6% from 12 measured ones, some of them on free surfaces. That failed our check, as it did no better between like cases than predicting no change. Against 10 measured levels of dangling bonds at Si and SiC under SiO₂, HSE06 was 0.58 eV off on average (28% of the gap). That failed our check, as it did no better between like cases than predicting no change. On Si its +1/0 levels were on average 0.31 eV too low (28%), and its 0/−1 levels 0.13 eV too high (12%). On SiC those of a C adatom over a second-layer C, which may not be the measured centre, were 2.01 eV too high (62%). Against 46 measured levels of main-group defects in bulk crystals, placed in the middle of such stacks' channels, HSE06 gave a value for 43, and was 0.13 eV off on average (7% of the gap). That missed our marks, but beat predicting no change between like cases. Against 24 measured levels of transition metals placed likewise, HSE06 was 0.18 eV off on average (13% of the gap). That passed our check. Against 9 measured levels in insulators, which are less surely assigned, HSE06 gave a value for 7, and was 0.54 eV off on average (8% of the insulator's calculated gap), mostly too low. That missed our marks, but beat predicting no change between like cases. Against 36 measured valence offsets at insulators, HSE06 was 0.73 eV off on average (36% of their size), mostly too low. That missed our marks, but beat predicting no change between like cases. HSE06's isotropic hyperfine couplings were a median of 22% from 9 measured ones. That missed our marks, but beat predicting no change between like cases. For amorphous SiO₂ on amorphous InGaZnO₄, the HSE06 barrier for holes from amorphous InGaZnO₄ into amorphous SiO₂, as a mean over its interfaces, is 0.81 eV (51%) under one laboratory's measurement."], "members": [{"member": "at a depth of 0.3 Å (Ga1, which was bonded to five O)", "note": "In HSE06's charge +4, +3, +2 and +1 the passivant isn't bonded to W246, as it is in the rest. A level between the two sorts moves the passivant, which may have a barrier. Bare: In charge +1 the atoms ended in different forms in HSE06 and r²SCAN, so part of their difference is one of structure. With the passivant: In HSE06 these atoms have left their sites in the clean stack, by up to 1.6 Å: in charge +4, In22; in charge +1 and 0, O67. The energies and levels of such a charge include that rearrangement. With the passivant: In HSE06's charge +4 the stack has rebonded well beyond the defect, and an atom over 5 Å away has moved by over 1 Å. Its energy and levels include that rearrangement."}, {"member": "at a depth of 6.1 Å (Ga7, which was bonded to five O)", "note": "In HSE06's charge +4 and +3 the passivant isn't bonded to W246, as it is in the rest. A level between the two sorts moves the passivant, which may have a barrier. Bare: In HSE06's charge +3 and +2 the stack has rebonded well beyond the defect, and an atom over 5 Å away has moved by over 1 Å. Its energy and levels include that rearrangement. With the passivant: In HSE06 these atoms have left their sites in the clean stack, by up to 1.5 Å: in charge +4 and +3, Zn60. The energies and levels of such a charge include that rearrangement. With the passivant: In HSE06's charge +4, +3, +2 and +1 the stack has rebonded well beyond the defect, and an atom over 5 Å away has moved by over 1 Å. Its energy and levels include that rearrangement. With the passivant: In HSE06 the far atoms' potential fits the model of charge +4 poorly, so its correction is less sure.", "HSE06": 2.12, "HISS": 2.47, "r²SCAN": 1.28}]}, {"quantity": "the level +3/+2 with the passivant, in eV over the valence edge of amorphous InGaZnO₄", "methods_and_checks": ["Plane-wave PAW DFT, with waves that fade out about a cutoff of 510 eV and end at 561, the one k-point (¼, ¼, ¼) and 0.01 eV of Gaussian smearing. The meta-GGA r²SCAN and the screened hybrid HSE06 each relaxed all the atoms, at a fixed lattice. The learned potential PET-MAD proposed the forms. Each defect is in its lowest held charge, and a group such as OH is whole unless a note says otherwise. A layer's band edges are calculated apart, in the same functional on a k-mesh, and lined up by the potential at its inner atoms. They are the bulk material's, and lack a thin layer's confinement, though a monolayer's are those of the lone sheet. A crystal's have r²SCAN's shift from spin–orbit coupling, which nothing else has, and a glass's lie in the tails of its bands. Against 10 measured activation energies of H₂'s reaction with dangling bonds and of the H's loss, with zero-point terms, HSE06 was 0.35 eV off on average (16% of their size). That missed our marks, but beat predicting no change between like cases. The others' mean misses were: HISS 0.36 eV (17%), r²SCAN 0.39 eV (18%). At the Si and Ge of a channel, its barriers counted from H₂ in the gas were on average 0.33 eV too low (21%), and its energies to free an H atom 0.48 eV too high (18%). Some of the measured barriers count from H₂ dissolved in the oxide, which could move that first error by 0.1 eV (6%) either way. Those are all in Si, SiGe, SiC or SiO₂, and no other material's, passivant's or step's energy was checked. r²SCAN's anharmonic X–H stretches were on average 2.6% from 12 measured ones, some of them on free surfaces. That failed our check, as it did no better between like cases than predicting no change. Against 10 measured levels of dangling bonds at Si and SiC under SiO₂, HSE06 was 0.58 eV off on average (28% of the gap). That failed our check, as it did no better between like cases than predicting no change. On Si its +1/0 levels were on average 0.31 eV too low (28%), and its 0/−1 levels 0.13 eV too high (12%). On SiC those of a C adatom over a second-layer C, which may not be the measured centre, were 2.01 eV too high (62%). Against 46 measured levels of main-group defects in bulk crystals, placed in the middle of such stacks' channels, HSE06 gave a value for 43, and was 0.13 eV off on average (7% of the gap). That missed our marks, but beat predicting no change between like cases. Against 24 measured levels of transition metals placed likewise, HSE06 was 0.18 eV off on average (13% of the gap). That passed our check. Against 9 measured levels in insulators, which are less surely assigned, HSE06 gave a value for 7, and was 0.54 eV off on average (8% of the insulator's calculated gap), mostly too low. That missed our marks, but beat predicting no change between like cases. Against 36 measured valence offsets at insulators, HSE06 was 0.73 eV off on average (36% of their size), mostly too low. That missed our marks, but beat predicting no change between like cases. HSE06's isotropic hyperfine couplings were a median of 22% from 9 measured ones. That missed our marks, but beat predicting no change between like cases. For amorphous SiO₂ on amorphous InGaZnO₄, the HSE06 barrier for holes from amorphous InGaZnO₄ into amorphous SiO₂, as a mean over its interfaces, is 0.81 eV (51%) under one laboratory's measurement."], "members": [{"member": "at a depth of 0.3 Å (Ga1, which was bonded to five O)", "note": "In HSE06's charge +4, +3, +2 and +1 the passivant isn't bonded to W246, as it is in the rest. A level between the two sorts moves the passivant, which may have a barrier. Bare: In charge +1 the atoms ended in different forms in HSE06 and r²SCAN, so part of their difference is one of structure. With the passivant: In HSE06 these atoms have left their sites in the clean stack, by up to 1.6 Å: in charge +4, In22; in charge +1 and 0, O67. The energies and levels of such a charge include that rearrangement. With the passivant: In HSE06's charge +4 the stack has rebonded well beyond the defect, and an atom over 5 Å away has moved by over 1 Å. Its energy and levels include that rearrangement.", "HISS": 2.28, "TASK": 1.37, "r²SCAN": 1.34}, {"member": "at a depth of 6.1 Å (Ga7, which was bonded to five O)", "note": "In HSE06's charge +4 and +3 the passivant isn't bonded to W246, as it is in the rest. A level between the two sorts moves the passivant, which may have a barrier. Bare: In HSE06's charge +3 and +2 the stack has rebonded well beyond the defect, and an atom over 5 Å away has moved by over 1 Å. Its energy and levels include that rearrangement. With the passivant: In HSE06 these atoms have left their sites in the clean stack, by up to 1.5 Å: in charge +4 and +3, Zn60. The energies and levels of such a charge include that rearrangement. With the passivant: In HSE06's charge +4, +3, +2 and +1 the stack has rebonded well beyond the defect, and an atom over 5 Å away has moved by over 1 Å. Its energy and levels include that rearrangement. With the passivant: In HSE06 the far atoms' potential fits the model of charge +4 poorly, so its correction is less sure."}]}, {"quantity": "the level +2/+1 with the passivant, in eV over the valence edge of amorphous InGaZnO₄", "methods_and_checks": ["Plane-wave PAW DFT, with waves that fade out about a cutoff of 510 eV and end at 561, the one k-point (¼, ¼, ¼) and 0.01 eV of Gaussian smearing. The meta-GGA r²SCAN and the screened hybrid HSE06 each relaxed all the atoms, at a fixed lattice. The learned potential PET-MAD proposed the forms. Each defect is in its lowest held charge, and a group such as OH is whole unless a note says otherwise. A layer's band edges are calculated apart, in the same functional on a k-mesh, and lined up by the potential at its inner atoms. They are the bulk material's, and lack a thin layer's confinement, though a monolayer's are those of the lone sheet. A crystal's have r²SCAN's shift from spin–orbit coupling, which nothing else has, and a glass's lie in the tails of its bands. Against 10 measured activation energies of H₂'s reaction with dangling bonds and of the H's loss, with zero-point terms, HSE06 was 0.35 eV off on average (16% of their size). That missed our marks, but beat predicting no change between like cases. The others' mean misses were: HISS 0.36 eV (17%), r²SCAN 0.39 eV (18%). At the Si and Ge of a channel, its barriers counted from H₂ in the gas were on average 0.33 eV too low (21%), and its energies to free an H atom 0.48 eV too high (18%). Some of the measured barriers count from H₂ dissolved in the oxide, which could move that first error by 0.1 eV (6%) either way. Those are all in Si, SiGe, SiC or SiO₂, and no other material's, passivant's or step's energy was checked. r²SCAN's anharmonic X–H stretches were on average 2.6% from 12 measured ones, some of them on free surfaces. That failed our check, as it did no better between like cases than predicting no change. Against 10 measured levels of dangling bonds at Si and SiC under SiO₂, HSE06 was 0.58 eV off on average (28% of the gap). That failed our check, as it did no better between like cases than predicting no change. On Si its +1/0 levels were on average 0.31 eV too low (28%), and its 0/−1 levels 0.13 eV too high (12%). On SiC those of a C adatom over a second-layer C, which may not be the measured centre, were 2.01 eV too high (62%). Against 46 measured levels of main-group defects in bulk crystals, placed in the middle of such stacks' channels, HSE06 gave a value for 43, and was 0.13 eV off on average (7% of the gap). That missed our marks, but beat predicting no change between like cases. Against 24 measured levels of transition metals placed likewise, HSE06 was 0.18 eV off on average (13% of the gap). That passed our check. Against 9 measured levels in insulators, which are less surely assigned, HSE06 gave a value for 7, and was 0.54 eV off on average (8% of the insulator's calculated gap), mostly too low. That missed our marks, but beat predicting no change between like cases. Against 36 measured valence offsets at insulators, HSE06 was 0.73 eV off on average (36% of their size), mostly too low. That missed our marks, but beat predicting no change between like cases. HSE06's isotropic hyperfine couplings were a median of 22% from 9 measured ones. That missed our marks, but beat predicting no change between like cases. For amorphous SiO₂ on amorphous InGaZnO₄, the HSE06 barrier for holes from amorphous InGaZnO₄ into amorphous SiO₂, as a mean over its interfaces, is 0.81 eV (51%) under one laboratory's measurement."], "members": [{"member": "at a depth of 0.3 Å (Ga1, which was bonded to five O)", "note": "In HSE06's charge +4, +3, +2 and +1 the passivant isn't bonded to W246, as it is in the rest. A level between the two sorts moves the passivant, which may have a barrier. Bare: In charge +1 the atoms ended in different forms in HSE06 and r²SCAN, so part of their difference is one of structure. With the passivant: In HSE06 these atoms have left their sites in the clean stack, by up to 1.6 Å: in charge +4, In22; in charge +1 and 0, O67. The energies and levels of such a charge include that rearrangement. With the passivant: In HSE06's charge +4 the stack has rebonded well beyond the defect, and an atom over 5 Å away has moved by over 1 Å. Its energy and levels include that rearrangement.", "HSE06": 3.42, "HISS": 4.28, "TASK": 2.82, "r²SCAN": 2.5}, {"member": "at a depth of 2.6 Å (Ga14, which was bonded to four O)", "note": "In HSE06's charge +4 the passivant isn't bonded to W246, as it is in the rest. A level between the two sorts moves the passivant, which may have a barrier. Bare: In charge +2 the atoms ended in different forms in HSE06 and r²SCAN, so part of their difference is one of structure. Bare: In HSE06's charge +3 and +2 the stack has rebonded well beyond the defect, and an atom over 5 Å away has moved by over 1 Å. Its energy and levels include that rearrangement. With the passivant: In HSE06 these atoms have left their sites in the clean stack, by up to 1.6 Å: in charge +4, O224. The energies and levels of such a charge include that rearrangement. With the passivant: In HSE06's charge +4 and +2 the stack has rebonded well beyond the defect, and an atom over 5 Å away has moved by over 1 Å. Its energy and levels include that rearrangement. With the passivant: In HSE06 the far atoms' potential fits the model of charge +4 poorly, so its correction is less sure."}, {"member": "at a depth of 6.1 Å (Ga7, which was bonded to five O)", "note": "In HSE06's charge +4 and +3 the passivant isn't bonded to W246, as it is in the rest. A level between the two sorts moves the passivant, which may have a barrier. Bare: In HSE06's charge +3 and +2 the stack has rebonded well beyond the defect, and an atom over 5 Å away has moved by over 1 Å. Its energy and levels include that rearrangement. With the passivant: In HSE06 these atoms have left their sites in the clean stack, by up to 1.5 Å: in charge +4 and +3, Zn60. The energies and levels of such a charge include that rearrangement. With the passivant: In HSE06's charge +4, +3, +2 and +1 the stack has rebonded well beyond the defect, and an atom over 5 Å away has moved by over 1 Å. Its energy and levels include that rearrangement. With the passivant: In HSE06 the far atoms' potential fits the model of charge +4 poorly, so its correction is less sure.", "HSE06": 3.0}]}, {"quantity": "the level +1/0 with the passivant, in eV over the valence edge of amorphous InGaZnO₄", "methods_and_checks": ["Plane-wave PAW DFT, with waves that fade out about a cutoff of 510 eV and end at 561, the one k-point (¼, ¼, ¼) and 0.01 eV of Gaussian smearing. The meta-GGA r²SCAN and the screened hybrid HSE06 each relaxed all the atoms, at a fixed lattice. The learned potential PET-MAD proposed the forms. Each defect is in its lowest held charge, and a group such as OH is whole unless a note says otherwise. A layer's band edges are calculated apart, in the same functional on a k-mesh, and lined up by the potential at its inner atoms. They are the bulk material's, and lack a thin layer's confinement, though a monolayer's are those of the lone sheet. A crystal's have r²SCAN's shift from spin–orbit coupling, which nothing else has, and a glass's lie in the tails of its bands. Against 10 measured activation energies of H₂'s reaction with dangling bonds and of the H's loss, with zero-point terms, HSE06 was 0.35 eV off on average (16% of their size). That missed our marks, but beat predicting no change between like cases. The others' mean misses were: HISS 0.36 eV (17%), r²SCAN 0.39 eV (18%). At the Si and Ge of a channel, its barriers counted from H₂ in the gas were on average 0.33 eV too low (21%), and its energies to free an H atom 0.48 eV too high (18%). Some of the measured barriers count from H₂ dissolved in the oxide, which could move that first error by 0.1 eV (6%) either way. Those are all in Si, SiGe, SiC or SiO₂, and no other material's, passivant's or step's energy was checked. r²SCAN's anharmonic X–H stretches were on average 2.6% from 12 measured ones, some of them on free surfaces. That failed our check, as it did no better between like cases than predicting no change. Against 10 measured levels of dangling bonds at Si and SiC under SiO₂, HSE06 was 0.58 eV off on average (28% of the gap). That failed our check, as it did no better between like cases than predicting no change. On Si its +1/0 levels were on average 0.31 eV too low (28%), and its 0/−1 levels 0.13 eV too high (12%). On SiC those of a C adatom over a second-layer C, which may not be the measured centre, were 2.01 eV too high (62%). Against 46 measured levels of main-group defects in bulk crystals, placed in the middle of such stacks' channels, HSE06 gave a value for 43, and was 0.13 eV off on average (7% of the gap). That missed our marks, but beat predicting no change between like cases. Against 24 measured levels of transition metals placed likewise, HSE06 was 0.18 eV off on average (13% of the gap). That passed our check. Against 9 measured levels in insulators, which are less surely assigned, HSE06 gave a value for 7, and was 0.54 eV off on average (8% of the insulator's calculated gap), mostly too low. That missed our marks, but beat predicting no change between like cases. Against 36 measured valence offsets at insulators, HSE06 was 0.73 eV off on average (36% of their size), mostly too low. That missed our marks, but beat predicting no change between like cases. HSE06's isotropic hyperfine couplings were a median of 22% from 9 measured ones. That missed our marks, but beat predicting no change between like cases. For amorphous SiO₂ on amorphous InGaZnO₄, the HSE06 barrier for holes from amorphous InGaZnO₄ into amorphous SiO₂, as a mean over its interfaces, is 0.81 eV (51%) under one laboratory's measurement."], "members": [{"member": "at a depth of 0.3 Å (Ga1, which was bonded to five O)", "note": "In HSE06's charge +4, +3, +2 and +1 the passivant isn't bonded to W246, as it is in the rest. A level between the two sorts moves the passivant, which may have a barrier. Bare: In charge +1 the atoms ended in different forms in HSE06 and r²SCAN, so part of their difference is one of structure. With the passivant: In HSE06 these atoms have left their sites in the clean stack, by up to 1.6 Å: in charge +4, In22; in charge +1 and 0, O67. The energies and levels of such a charge include that rearrangement. With the passivant: In HSE06's charge +4 the stack has rebonded well beyond the defect, and an atom over 5 Å away has moved by over 1 Å. Its energy and levels include that rearrangement.", "HSE06": 3.51, "HISS": 4.19, "TASK": 2.35, "r²SCAN": 2.35}, {"member": "at a depth of 2.6 Å (Ga14, which was bonded to four O)", "note": "In HSE06's charge +4 the passivant isn't bonded to W246, as it is in the rest. A level between the two sorts moves the passivant, which may have a barrier. Bare: In charge +2 the atoms ended in different forms in HSE06 and r²SCAN, so part of their difference is one of structure. Bare: In HSE06's charge +3 and +2 the stack has rebonded well beyond the defect, and an atom over 5 Å away has moved by over 1 Å. Its energy and levels include that rearrangement. With the passivant: In HSE06 these atoms have left their sites in the clean stack, by up to 1.6 Å: in charge +4, O224. The energies and levels of such a charge include that rearrangement. With the passivant: In HSE06's charge +4 and +2 the stack has rebonded well beyond the defect, and an atom over 5 Å away has moved by over 1 Å. Its energy and levels include that rearrangement. With the passivant: In HSE06 the far atoms' potential fits the model of charge +4 poorly, so its correction is less sure.", "HSE06": 3.64, "HISS": 4.06, "TASK": 2.88}], "agreement": {"margin": 0.05, "HISS against HSE06": {"on_each_member's_sign": {"agree": 2, "disagree": 0}, "on_each_pair's_order": {"agree": 0, "disagree": 1}, "mean_difference": 0.55, "mean_absolute_difference_as_percent_of_the_mean_size": 15.4, "mean_absolute_difference_in_changes_between_members_as_percent_of_their_mean_size": 200.0}, "TASK against HSE06": {"on_each_member's_sign": {"agree": 2, "disagree": 0}, "on_each_pair's_order": {"agree": 1, "disagree": 0}, "mean_difference": -0.96, "mean_absolute_difference_as_percent_of_the_mean_size": 26.9, "mean_absolute_difference_in_changes_between_members_as_percent_of_their_mean_size": 307.7}}}]}